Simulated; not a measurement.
{"property": "core-level binding energies and their shifts (XPS)", "surface": "bare Ta(110)", "species": "What this step leaves on the surface.", "step": "Dissociative adsorption, on bare Ta(110): BH₃ monomer dissociates at its bond to H", "equation": "BH₃ → BH₂* + H*", "notation": "A star marks what is bound to the surface. BH₃ arrives as a monomer. Such compounds can form dimers or chains, and the energies leave out what it takes to part those.", "molecules": ["BH₃, borane"], "structure_from": "r²SCAN+rVV10 in our DFT code relaxed it, after a search with a learned potential. In that functional the step's energy is -3.92 eV, where a negative one is downhill. That doesn't show that the step occurs, and the product may have lower forms.", "series": ["Core levels after a step on several surfaces: BH₃ monomer dissociates at its bond to H, changing the surface", "Core levels after a step on bare Ta(110): BL₃ dissociates at its bond to L, changing the ligand L"], "slab": "The slab was cut from the bulk crystal, with 4 atomic layers. The lowest 2 are held at the bulk's places. Here its cell has 64 Ta, B and 3 H in all, on 1.23 nm², which makes 0.81 of the added species per nm².", "definition": "A binding energy is the energy that takes one electron out of that atom's core shell, with the other electrons relaxed and the nuclei held, as in the main line of an X-ray photoelectron spectrum (XPS). It counts from the Fermi level. For a shift from a gas, the clean face's work function is added. A shift is this line less the other, so that a positive one is a higher binding energy. Its initial-state part is the change in the depth of the shell's Kohn–Sham level without a hole, and its final-state part is the rest, which is negative where the hole is better screened. Satellites, multiplets and vibrations are left out.", "method": "Plane-wave PAW DFT in VASP 6.6.1, in r²SCAN, RPBE and PBEsol, all on that one structure, with a cutoff of 450 eV, real-space projectors, Gaussian smearing of 0.15 eV, a shifted 3×3 mesh, and the Coulomb kernel cut off across the vacuum. The PAW files are Ta_pv, B and H. Each energy is the difference of two self-consistent total energies, with and without the hole (ΔSCF). The hole is spherical and has no spin, and the rest of the core is frozen. The runs have no spin. The electron goes to the Fermi level. Our own classical correction, for a charge and its mirror image with the calculated dipole, takes out the repulsion of the hole's periodic images. Charges are Bader's, from critic2, and count the hole's own. They're only a rough guide to a shift, since a hole makes its atom's basin swell, and the border between two atoms of one element moves easily. So a species' gain of Bader electrons overstates what the hole draws from the slab, most of all where its atom is bonded to the surface. A bond here is a distance within about 0.4 Å of the sum of two covalent radii.", "scale": "The calculation gives only differences, so each functional is made to match one measured line of each element, which no shift depends on: B 1s at 199.98 eV in BCl3 gas (as given by Beach, 1985); Ta 4f7/2 at 21.6 eV from the Fermi level in tantalum (as given by the X-Ray Data Booklet).", "known_errors": "Our lab check was on faces of metals, clean and with atoms or small molecules. r²SCAN missed 19 measured shifts of the substrate's own top atoms by 0.07 eV on average, or 20% of their mean size (RPBE by 0.06 eV and PBEsol by 0.06 eV), and by 0.1 at most, and had the right sign in 15 of the 15 of 0.2 eV or more. It missed 34 binding energies by 0.20 eV on average, or 0.05% (RPBE by 0.26 eV and PBEsol by 0.27 eV), and by 0.7 at most. In a change of those from one species or surface to another it missed by 0.29 eV, or 23% of the changes' mean size. That met our own marks. It had no case like this one, with such a species on this sort of substrate, so these values' errors may be larger. On the molecules by which we chose the PAW files, r²SCAN's shifts differed on average from those of all-electron PySCF, whose whole core relaxes, by 0.10 eV for B (3%; 5 molecules; 0.12 eV in the final-state part alone) and 0.19 eV for Ta (6%; 3 molecules; 0.07 eV in the final-state part alone). In tests on Al, Cu or Ru, a line moved by 0.02 eV on average and 0.07 at most with the holes twice as far apart, at the same coverage (6 holes, in PBEsol); by 0.01 eV on average and 0.02 at most with a finer k-mesh (6 holes, in PBEsol); by 0.04 eV on average and 0.14 at most with a cutoff of 600 eV and exact projectors (6 holes, in r²SCAN). At the top of a tall species the holes' distance moved one by 0.11 eV. No thicker slab of a metal was tested. No shift of a surface species from a free molecule was checked against measurements, and such a one also has the error of the face's vacuum level. The lines are for this coverage, and include the field of the species in the other cells. In three PBEsol tests outside metals, a quarter of the coverage moved a line by 0.14 to 0.37 eV, or 14 to 27% of the species' change to the vacuum level. A line also depends on its structure: bonds 0.02 Å shorter moved one molecule's Hf 4f by 0.22 eV.", "substrate": {"about": "Its own lines are of a hole in a supercell of 64 atoms of the bulk crystal, at the slab's calculated lattice. The scales' crystals have lattices of their own, so even a pure metal's line can differ a little from the one that sets its scale.", "binding_energy_eV": {"Ta 4f7/2": {"r²SCAN": 21.57, "RPBE": 21.57, "PBEsol": 21.57}}, "clean_face's_work_function_eV": {"r²SCAN": 4.89, "RPBE": 4.66, "PBEsol": 4.88}, "work_function_with_the_species_in_r²SCAN_eV": 4.75}, "lines": [{"line": "B 1s", "atom": "B1", "which_is": "B in BH2, bonded to 2 H, and to 4 Ta of the surface", "atoms_like_it_with_itself": 1, "bond_lengths_ang": {"H": [1.24, 1.24], "surface Ta": [2.18, 2.19, 2.7, 2.76]}, "height_over_the_clean_face's_outermost_heavy_atom_ang": 1.5, "binding_energy_eV": {"r²SCAN": 187.62, "RPBE": 188.08, "PBEsol": 188.04}, "shifts": [{"from": "free BH3's B bonded to 3 H", "eV": {"r²SCAN": -5.33, "RPBE": -5.49, "PBEsol": -5.27}, "initial-state_part_in_r²SCAN_eV": -0.01, "final-state_part_in_r²SCAN_eV": -5.32}], "in_r²SCAN": {"bader_charge_without_and_with_the_hole_e": [0.14, -1.04], "species'_gain_of_bader_electrons_with_the_hole": 0.98, "correction_for_the_hole's_images_already_included_eV": 0.0}}, {"line": "Ta 4f7/2", "atom": "Ta2", "which_is": "surface Ta bonded to H and 10 Ta, and to B of the species", "atoms_like_it_with_itself": 3, "bond_lengths_ang": {"H": [2.12], "Ta": "2.82 to 3.38", "species B": [2.18]}, "height_over_the_clean_face's_outermost_heavy_atom_ang": 0.1, "binding_energy_eV": {"r²SCAN": 21.93, "RPBE": 21.91, "PBEsol": 21.9}, "shifts": [{"from": "the substrate's own line", "eV": {"r²SCAN": 0.36, "RPBE": 0.34, "PBEsol": 0.33}, "initial-state_part_in_r²SCAN_eV": 0.38, "final-state_part_in_r²SCAN_eV": -0.02}], "in_r²SCAN": {"bader_charge_without_and_with_the_hole_e": [0.29, -0.45], "range_of_the_like_atoms'_initial-state_shifts_from_this_one_eV": [0.0, 0.34], "correction_for_the_hole's_images_already_included_eV": 0.0}}, {"line": "Ta 4f7/2", "atom": "Ta3", "which_is": "surface Ta bonded to H and 10 Ta", "atoms_like_it_with_itself": 2, "bond_lengths_ang": {"H": [2.0], "Ta": "2.77 to 3.30"}, "height_over_the_clean_face's_outermost_heavy_atom_ang": 0.0, "binding_energy_eV": {"r²SCAN": 21.89, "RPBE": 21.87, "PBEsol": 21.88}, "shifts": [{"from": "the substrate's own line", "eV": {"r²SCAN": 0.33, "RPBE": 0.31, "PBEsol": 0.31}, "initial-state_part_in_r²SCAN_eV": 0.41, "final-state_part_in_r²SCAN_eV": -0.08}], "in_r²SCAN": {"bader_charge_without_and_with_the_hole_e": [0.09, -0.61], "range_of_the_like_atoms'_initial-state_shifts_from_this_one_eV": [0.0, 0.16], "correction_for_the_hole's_images_already_included_eV": 0.0}}, {"line": "Ta 4f7/2", "atom": "Ta4", "which_is": "surface Ta bonded to 10 Ta, and to B of the species", "atoms_like_it_with_itself": 1, "bond_lengths_ang": {"Ta": "2.78 to 3.33", "species B": [2.76]}, "height_over_the_clean_face's_outermost_heavy_atom_ang": 0.0, "binding_energy_eV": {"r²SCAN": 22.04, "RPBE": 22.0, "PBEsol": 22.01}, "shifts": [{"from": "the substrate's own line", "eV": {"r²SCAN": 0.47, "RPBE": 0.44, "PBEsol": 0.45}, "initial-state_part_in_r²SCAN_eV": 0.61, "final-state_part_in_r²SCAN_eV": -0.14}], "in_r²SCAN": {"bader_charge_without_and_with_the_hole_e": [0.13, -0.58], "correction_for_the_hole's_images_already_included_eV": 0.0}}], "agreement_of_the_functionals": {"shifts_whose_sign_they_agree_on": 4, "shifts_whose_sign_they_disagree_on": 0, "their_mean_span": "0.07 eV, or 5% of the shifts' mean size"}, "clean_face's_top_atoms'_binding_energies_in_r²SCAN_eV": ["Ta bonded to 10 Ta, 0.0 Å deep: 21.91", "Ta bonded to 14 Ta, 2.2 Å deep: 21.58"], "structure": {"about": "In Å, with z along the outward normal. The atoms with lines are numbered, and the rest of the species and the slab's nearest atoms follow.", "cell_ang": [[11.41, 0.0, 0.0], [-3.803, 10.757, 0.0], [0.0, 0.0, 19.0]], "atoms": ["B1 0.00 0.00 0.00", "Ta2 -0.93 -1.40 -1.40", "Ta3 -4.78 1.40 -1.46", "Ta4 1.95 -1.34 -1.43", "H 0.64 0.85 0.63", "H -0.59 -0.89 0.63", "H -3.42 0.43 -0.37", "Ta 0.98 1.39 -1.38", "Ta -1.89 1.34 -1.38", "Ta -3.79 2.70 -3.69", "Ta 2.86 0.02 -3.68", "Ta -5.69 0.02 -3.69", "Ta 0.97 -2.68 -3.68", "Ta -7.59 1.36 -1.45", "Ta -1.90 -2.70 -3.71", "Ta -5.72 4.07 -1.45", "Ta 0.01 0.01 -3.68", "Ta 0.05 -4.07 -1.46", "Ta 4.80 -1.35 -1.45", "Ta 2.91 -4.04 -1.44", "Ta -3.80 -1.29 -1.41", "Ta -6.65 2.71 -3.70", "Ta 3.82 -2.67 -3.69", "Ta -2.84 -4.01 -1.46", "Ta -2.83 0.01 -3.67", "Ta -2.87 4.06 -1.44"]}, "run_times": ["the ground state of a slab in VASP, in PBEsol and then RPBE and then r²SCAN (68 atoms): 1,106 s on 16 vCPUs (Intel Xeon).", "a core hole of a slab in VASP, in PBEsol and then RPBE and then r²SCAN, 4 runs (68 atoms): 1,639 to 2,281 s each on 16 vCPUs (AMD EPYC, Intel Xeon)."]}